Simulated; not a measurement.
{"material": "amorphous P₀.₇Si₀.₃O₂.₀₁N₀.₂₂ on GaN", "family": "amorphous insulators on GaN and silicon carbide", "design": {"channel": "GaN", "host": "P", "guest": "Si", "share": 0.3, "nitrogen": 0.1}, "what": "one cell of amorphous P₀.₇Si₀.₃O₂.₀₁N₀.₂₂", "formula": "N8O68P24Si10", "method": "Quenched from the melt with the learned potential PET-MAD, which also gave the vibrations, and relaxed with its cell in r²SCAN (our DFT code). The gap with vibrations is from one snapshot, so its difference from the gap at rest is noisy. A gap is at Γ. It passes over one filled level for every 20 anions, and up to as many empty ones that are spread over fewer than ten atoms. The optical permittivity is from r²SCAN in VASP.", "check_against_measurements": {"summary": "Barriers for holes were compared with 18 photoemission values from three groups, mostly of simple oxides on GaN. A change of insulator within one group's values was 0.63 eV off, against 1.03 eV for predicting no change, but among the metal oxides alone it was hardly better than predicting no change. Barriers for electrons failed the same check (1.6 eV off, no better than no change), and oxynitrides, the interface's own dipole and the other properties are unchecked.", "properties": {"barrier for holes": {"bar": "missed, with an error in a change of 0.63 eV, where 0.5 was allowed and predicting no change gives 1.03", "least_change_taken_as_resolved": "0.65 eV"}}, "failed": {"barrier for electrons": "an error in a change of 1.63 eV, against a bar of 0.50 and 1.60 for predicting no change"}}, "known_limit": "Against 12 measured cases on GaN and SiC, ten of this method's conduction edges were within about 0.8 eV, as often high as low. MgO's was about 3 eV too low, and that of an oxide of Al and Ti 1.5 eV too high. So a change in the barrier for electrons between insulators was no better than predicting none.", "caveats": ["By our own rule, a cell is partly crystallised if its cations' strongest Bragg peak is over half a perfect crystal's. Glassy ones have 0.15 to 0.4 of it, and some lie between.", "The hybrid's gaps of these glasses can miss those of real films by about 2 eV either way. Silica's is 9.9 eV against a measured 8.9 (Afanas'ev and Stesmans, 2000), and MgO's barriers on GaN are 2.3 eV for holes and 0.1 for electrons, against a measured 1.2 and 2.8 (Supardan and colleagues, 2019)."], "quench_ps": 13.8, "partly_crystallised": false, "density_g_cm3": 2.008, "optical_permittivity_zz": 2.092, "gap_ev": {"r2scan": 4.76, "hse06": 5.798, "dielectric_dependent_pbe0": 8.868, "dielectric_dependent_pbe0_with_vibrations": 8.631}, "cations": {"P": {"anions_around": 4.0, "median_bond_angstrom": 1.565}, "Si": {"anions_around": 4.0, "median_bond_angstrom": 1.63}}, "largest_force_left_ev_angstrom": 0.28, "structure_from_learned_potential": {"lattice_angstrom": [[12.581, 0.0, 0.0], [0.0, 12.581, 0.0], [0.0, 0.0, 12.581]], "sites_fractional": [["Si", 0.3604, 0.913, 0.4099], ["O", 0.7523, 0.1516, 0.1154], ["O", 0.5573, 0.5938, 0.2441], ["Si", 0.8302, 0.7434, 0.3806], ["P", 0.0419, 0.8803, 0.537], ["O", 0.7356, 0.9021, 0.6575], ["O", 0.522, 0.4439, 0.0967], ["P", 0.0184, 0.8717, 0.0234], ["P", 0.6886, 0.1892, 0.0166], ["O", 0.7295, 0.6812, 0.333], ["P", 0.0895, 0.2992, 0.5913], ["O", 0.802, 0.4404, 0.3468], ["O", 0.205, 0.103, 0.6276], ["P", 0.8574, 0.6322, 0.7663], ["P", 0.2589, 0.8973, 0.0693], ["P", 0.4232, 0.8573, 0.6299], ["O", 0.946, 0.8997, 0.6155], ["O", 0.8075, 0.796, 0.4943], ["P", 0.7631, 0.4274, 0.2386], ["O", 0.6437, 0.9521, 0.818], ["O", 0.3042, 0.6389, 0.4265], ["O", 0.4238, 0.8526, 0.5053], ["N", 0.5953, 0.2651, 0.0388], ["Si", 0.87, 0.92, 0.2085], ["O", 0.6657, 0.2243, 0.6578], ["O", 0.2749, 0.5771, 0.8224], ["P", 0.2416, 0.0017, 0.5875], ["O", 0.3246, 0.1411, 0.9387], ["O", 0.655, 0.7467, 0.1413], ["O", 0.2459, 0.6825, 0.2324], ["O", 0.4619, 0.0039, 0.8539], ["O", 0.3974, 0.4572, 0.2606], ["N", 0.7906, 0.3907, 0.6343], ["O", 0.5341, 0.9142, 0.6549], ["O", 0.9776, 0.9048, 0.1356], ["Si", 0.7356, 0.0611, 0.2104], ["O", 0.1492, 0.9103, 0.5965], ["O", 0.0121, 0.3671, 0.6692], ["O", 0.2738, 0.3062, 0.2037], ["O", 0.7602, 0.5921, 0.8138], ["P", 0.5701, 0.3342, 0.1407], ["O", 0.2354, 0.3972, 0.4933], ["O", 0.0302, 0.9236, 0.4306], ["N", 0.3854, 0.2978, 0.383], ["O", 0.0697, 0.5571, 0.5057], ["P", 0.5683, 0.9624, 0.3055], ["O", 0.3363, 0.9505, 0.6535], ["O", 0.4878, 0.0412, 0.0272], ["O", 0.3195, 0.9404, 0.9714], ["O", 0.8556, 0.397, 0.1491], ["P", 0.6828, 0.3393, 0.6693], ["O", 0.1179, 0.7043, 0.3673], ["O", 0.8135, 0.7396, 0.0081], ["P", 0.3478, 0.7136, 0.1642], ["O", 0.8571, 0.0395, 0.2574], ["O", 0.939, 0.6778, 0.8561], ["Si", 0.8982, 0.4169, 0.7013], ["O", 0.9211, 0.5688, 0.0222], ["O", 0.4251, 0.7694, 0.2293], ["N", 0.7465, 0.5481, 0.1673], ["O", 0.4441, 0.9758, 0.335], ["N", 0.5843, 0.414, 0.6412], ["O", 0.2965, 0.7743, 0.0666], ["P", 0.644, 0.8663, 0.116], ["N", 0.6263, 0.071, 0.2814], ["O", 0.3984, 0.3126, 0.5912], ["O", 0.9664, 0.9188, 0.9322], ["O", 0.7803, 0.2485, 0.9476], ["O", 0.047, 0.7526, 0.5439], ["P", 0.2439, 0.7087, 0.3578], ["P", 0.6334, 0.8715, 0.7263], ["P", 0.3912, 0.048, 0.9494], ["Si", 0.5761, 0.992, 0.9264], ["O", 0.4061, 0.4851, 0.7033], ["O", 0.6266, 0.759, 0.7502], ["P", 0.3473, 0.364, 0.48], ["Si", 0.8244, 0.4969, 0.0717], ["O", 0.0302, 0.2534, 0.5024], ["P", 0.2973, 0.479, 0.7663], ["O", 0.3899, 0.6084, 0.1141], ["P", 0.4677, 0.417, 0.614], ["O", 0.6788, 0.3579, 0.8121], ["O", 0.283, 0.9999, 0.47], ["O", 0.4309, 0.4669, 0.505], ["P", 0.7723, 0.358, 0.8863], ["O", 0.6193, 0.881, 0.3726], ["O", 0.552, 0.911, 0.1835], ["P", 0.9115, 0.686, 0.9781], ["O", 0.9319, 0.6635, 0.4024], ["N", 0.749, 0.9333, 0.1435], ["O", 0.8794, 0.3731, 0.8301], ["O", 0.7589, 0.4444, 0.9718], ["O", 0.0147, 0.7426, 0.0244], ["O", 0.2421, 0.3775, 0.7606], ["O", 0.4736, 0.2811, 0.2002], ["Si", 0.6725, 0.6458, 0.2237], ["O", 0.2704, 0.8302, 0.364], ["O", 0.1417, 0.8879, 0.0247], ["O", 0.61, 0.8818, 0.9997], ["P", 0.0419, 0.6578, 0.4585], ["Si", 0.833, 0.831, 0.6138], ["P", 0.3706, 0.3308, 0.2622], ["O", 0.8713, 0.8241, 0.2908], ["O", 0.269, 0.9497, 0.1712], ["O", 0.8548, 0.726, 0.6865], ["O", 0.6636, 0.0917, 0.9478], ["O", 0.9271, 0.5457, 0.7115], ["N", 0.6618, 0.3554, 0.2212], ["O", 0.3989, 0.7599, 0.6856], ["Si", 0.4686, 0.5267, 0.1813]]}, "structure_after_r2scan": {"lattice_angstrom": [[11.529, 0.236, 0.164], [0.236, 12.538, -0.023], [0.164, -0.023, 12.73]], "sites_fractional": [["Si", 0.3619, 0.9643, 0.4208], ["O", 0.7951, 0.1683, 0.1249], ["O", 0.5401, 0.6286, 0.2261], ["Si", 0.8388, 0.7459, 0.3761], ["P", 0.028, 0.8954, 0.5437], ["O", 0.7092, 0.8312, 0.6784], ["O", 0.5252, 0.4596, 0.1005], ["P", 0.9841, 0.8774, 0.9873], ["P", 0.717, 0.2055, 0.0344], ["O", 0.732, 0.6881, 0.3252], ["P", 0.0957, 0.241, 0.5654], ["O", 0.8419, 0.4684, 0.3293], ["O", 0.1722, 0.1498, 0.6358], ["P", 0.8675, 0.5921, 0.7222], ["P", 0.221, 0.9152, 0.0286], ["P", 0.3997, 0.8932, 0.6419], ["O", 0.9229, 0.89, 0.6233], ["O", 0.7943, 0.7957, 0.4874], ["P", 0.7837, 0.4466, 0.232], ["O", 0.6648, 0.9525, 0.8223], ["O", 0.3619, 0.6935, 0.3837], ["O", 0.4167, 0.9, 0.52], ["N", 0.6083, 0.2745, 0.0619], ["Si", 0.8935, 0.9183, 0.2055], ["O", 0.6935, 0.1602, 0.7279], ["O", 0.3831, 0.3365, 0.9344], ["P", 0.2156, 0.0399, 0.5961], ["O", 0.2972, 0.1552, 0.8974], ["O", 0.6713, 0.7746, 0.1436], ["O", 0.2645, 0.7482, 0.2094], ["O", 0.4854, 0.0545, 0.8979], ["O", 0.3679, 0.492, 0.2489], ["N", 0.8025, 0.3204, 0.6368], ["O", 0.519, 0.9269, 0.6842], ["O", 0.9815, 0.8734, 0.1101], ["Si", 0.7719, 0.08, 0.2189], ["O", 0.1215, 0.9558, 0.6151], ["O", 0.0424, 0.3143, 0.6516], ["O", 0.2441, 0.327, 0.2367], ["O", 0.7504, 0.5681, 0.7562], ["P", 0.5748, 0.354, 0.1557], ["O", 0.1981, 0.3054, 0.5145], ["O", 0.0131, 0.9441, 0.442], ["N", 0.376, 0.3607, 0.3982], ["O", 0.1358, 0.5854, 0.4895], ["P", 0.5855, 0.0044, 0.3246], ["O", 0.3192, 0.0054, 0.665], ["O", 0.3966, 0.1085, 0.0768], ["O", 0.3081, 0.9699, 0.9521], ["O", 0.8715, 0.4069, 0.1334], ["P", 0.6942, 0.2717, 0.6925], ["O", 0.1438, 0.7452, 0.3593], ["O", 0.7884, 0.7144, 0.9432], ["P", 0.3464, 0.7469, 0.107], ["O", 0.9044, 0.0386, 0.252], ["O", 0.9485, 0.6304, 0.817], ["Si", 0.9142, 0.3706, 0.6874], ["O", 0.9393, 0.5765, 0.0051], ["O", 0.4455, 0.8136, 0.1101], ["N", 0.7538, 0.5642, 0.1552], ["O", 0.4518, 0.0374, 0.3597], ["N", 0.5763, 0.3194, 0.6424], ["O", 0.2569, 0.7885, 0.0218], ["P", 0.6445, 0.895, 0.1335], ["N", 0.6547, 0.1046, 0.2928], ["O", 0.3989, 0.2217, 0.5546], ["O", 0.8912, 0.9359, 0.9358], ["O", 0.8095, 0.2609, 0.9587], ["O", 0.0783, 0.7758, 0.5424], ["P", 0.2771, 0.7612, 0.3318], ["P", 0.6101, 0.861, 0.7596], ["P", 0.3736, 0.0826, 0.9688], ["Si", 0.6137, 0.0103, 0.9284], ["O", 0.3967, 0.2491, 0.7526], ["O", 0.5561, 0.7773, 0.8182], ["P", 0.3329, 0.3245, 0.5038], ["Si", 0.8351, 0.507, 0.0577], ["O", 0.0261, 0.185, 0.4925], ["P", 0.3096, 0.2828, 0.8611], ["O", 0.372, 0.6256, 0.0881], ["P", 0.4487, 0.2958, 0.6524], ["O", 0.6832, 0.3449, 0.8179], ["O", 0.257, 0.0417, 0.4805], ["O", 0.3662, 0.3926, 0.6053], ["P", 0.7874, 0.3594, 0.8834], ["O", 0.6292, 0.9201, 0.3949], ["O", 0.5515, 0.9416, 0.2124], ["P", 0.907, 0.6719, 0.9299], ["O", 0.9558, 0.6745, 0.4107], ["N", 0.7617, 0.9537, 0.1543], ["O", 0.9033, 0.3656, 0.8212], ["O", 0.7691, 0.4576, 0.9557], ["O", 0.0043, 0.7542, 0.9545], ["O", 0.1971, 0.3163, 0.8198], ["O", 0.4654, 0.3121, 0.218], ["Si", 0.6732, 0.6637, 0.2138], ["O", 0.2922, 0.8847, 0.3476], ["O", 0.1093, 0.9171, 0.9574], ["O", 0.6067, 0.9208, 0.0206], ["P", 0.0804, 0.6823, 0.4521], ["Si", 0.822, 0.8005, 0.6085], ["P", 0.3507, 0.3686, 0.2749], ["O", 0.8912, 0.825, 0.2897], ["O", 0.2039, 0.9564, 0.1343], ["O", 0.881, 0.6872, 0.6439], ["O", 0.6911, 0.1053, 0.9686], ["O", 0.9424, 0.4993, 0.6706], ["N", 0.6709, 0.379, 0.2357], ["O", 0.3424, 0.8018, 0.6835], ["Si", 0.453, 0.5513, 0.1678]]}, "run_times": ["r²SCAN and HSE06 on the channel's crystal in our DFT code (4 atoms): 11 s on 16 vCPUs (Intel Xeon).", "melt, quench and vibrations of the glass with PET-MAD, 6 runs (110 atoms): 2,059 to 2,691 s each on 4 vCPUs (AMD EPYC).", "r²SCAN relaxation of the glass in our DFT code, with no result: 6,489 s on 16 vCPUs (Intel Xeon).", "r²SCAN relaxation of the glass in our DFT code, 5 runs (110 atoms): 301 to 938 s each on 16 vCPUs (Intel Xeon).", "levels of the glass in our DFT code, once with HSE06 and twice with dielectric-dependent PBE0, 5 runs (110 atoms): 314 to 472 s each on 16 vCPUs (Intel Xeon).", "melt and quench of the insulator on the channel with PET-MAD, 10 runs (296 atoms): 1,608 to 2,346 s each on 16 vCPUs (AMD EPYC).", "r²SCAN relaxation of the stack in our DFT code, 10 runs (386 atoms): 638 to 2,522 s each on 16 vCPUs (Intel Xeon)."]}